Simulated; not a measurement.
{"material": "amorphous SiO₂/largely crystalline HfO₂ with an oxide layer of Ra, at 3.6×10¹⁴ cations/cm²", "family": "thinner and thicker dipole layers between amorphous silica and largely crystalline hafnia", "design": {"dopant": "Ra", "codopant": null, "share": 50, "cations": 4}, "added_cations_1e14_per_cm2": {"Ra": 3.63}, "method": "Learned potentials made this structure. NEP89 quenched the two films, and PET-MAD relaxed them, and then, with every mass set to 25 u, melted the middle of the stack at 5000 K, held it at 3200 K for 4.5 ps, cooled it to 1400 K in 9 ps and then to 100 K, and relaxed it. r²SCAN at 500 eV (PAW, Γ point, dipole correction) then relaxed it for up to 12 steps, towards 0.12 eV/Å. Atoms tagged 0 stayed where the potentials put them, and those tagged 2 moved as one body. The undoped stacks' and crystalline oxides' values were calculated beforehand in the DFT code, with the same PAW files. A threshold shift is the vacuum step of a blank, which is the same stack with a layer of HfO₂, less this stack's. The blank's layer has as many cations as this one. What HSE06 adds to the blank is taken from a blank with eight. No cell was tested for whether bonds still join the silica to the hafnia.", "check_against_measurements": "At this dose the method failed its check. With La, Al and Y, mean shifts from the blank were 0.165 V off, where predicting no shift gives 0.166, though the three came out in the measured order. From the stack with no layer, which wasn't the check's zero, they were 0.05 V off. The measured values were interpolated or scaled from other doses, and the other elements and quantities are unchecked at this one. No measured shift was compared for Ra.", "limits": "There is no silicon channel, gate metal or fixed charge, and the layer was put at the interface by hand. The potentials have no explicit long-range electrostatics. PET-MAD's energies favour large dipoles more than r²SCAN's do, so it probably exaggerates differences between layers. The slab's free faces can set its gap. The melt's height is fixed by an assumed volume for each oxide, which the added thickness mostly repeats.", "note": "This is one small glass. Its step scatters from glass to glass by 0.6 to 1.2 V, depending on the layer, so only the mean of many is a prediction. A state's shares are as the DFT code divides it among the atoms, and another division would give other shares.", "zero_of_the_shifts": "The blank only adds HfO₂ to HfO₂, which should shift nothing, yet its vacuum step lies 0.21 ± 0.05 V from that of the stack with no layer, for an unknown cause. So the zero of these shifts is unsure by about that much, and those from the blank were mostly more negative than the measured ones.", "threshold_shift_of_all_cells_V": {"mean": -0.875, "standard_error": 0.082, "cells": 128, "mean_from_the_stack_with_no_layer": -0.662}, "r2SCAN": {"vacuum_step_hafnia_less_silica_eV": -0.065, "slab_gap_eV": 3.444, "highest_filled_state_shares": {"Si": 0.0, "O": 0.94, "Hf": 0.03, "Ra": 0.03}, "lowest_empty_state_shares": {"Si": 0.3, "O": 0.62, "Hf": 0.04, "Ra": 0.03}, "threshold_shift_V": -0.537, "largest_force_left_eV_per_angstrom": 0.048, "dopants": {"Ra": {"effective_coordination_number": 6.74, "oxygen_bond_angstrom": 2.855, "share_of_its_oxygens_on_Si": 0.08, "share_of_its_oxygens_on_Hf": 0.92}}, "Si_O_Si_bridges": 47, "oxygens_on_one_Si": 2, "O_O_bonds": 0}, "structure_from_the_learned_potentials": {"cell_angstrom": [10.5, 10.5, 28.0], "elements": "Si Si O O O O O Si O O Si O O O Si O O O Si O O Si Si O O O O Si O O O O Si O Si O Si O Si O O O O O Si O Si Si Si O O Si Si O O O O O O Si O O O O O Si O Si Si O Si O O O O Hf O Hf Hf Hf O O O O O O Hf Hf Hf O O O Hf Hf Hf O O O O O Hf O O O O Hf Hf O O Hf O Hf O O O Hf Hf O O O Hf Hf O O Hf O Hf Hf O Hf O Hf O O O O O O O O O O O O O Ra O O Ra Ra Ra O", "tags": "00011101010000001100100100011011000111101101111110000000010110110001011022212212211211211212211211212222111122221212121212111122212211111111222211111111", "positions_angstrom": [[7.484, 8.54, 6.081], [7.099, 0.85, 6.07], [1.597, 6.34, 5.739], [5.566, 10.369, 11.815], [6.66, 2.247, 11.615], [8.237, 9.572, 11.488], [4.735, 9.194, 8.748], [1.72, 8.847, 11.501], [6.748, 2.186, 5.203], [10.263, 0.81, 11.064], [2.865, 2.581, 6.206], [6.34, 3.605, 7.314], [8.898, 7.745, 6.128], [1.711, 3.65, 5.769], [1.023, 4.974, 6.38], [5.766, 0.5, 6.969], [6.496, 7.683, 11.07], [5.334, 5.288, 11.891], [5.43, 6.338, 5.845], [4.28, 2.982, 5.566], [1.677, 5.717, 15.045], [6.027, 9.98, 8.22], [9.657, 0.68, 7.9], [9.807, 3.24, 11.204], [5.428, 6.012, 7.46], [2.886, 7.628, 7.696], [1.308, 4.886, 7.982], [4.118, 4.218, 11.557], [9.202, 3.671, 13.999], [9.919, 5.189, 6.189], [6.732, 10.315, 9.633], [7.99, 5.342, 11.803], [6.574, 5.019, 8.097], [10.076, 2.051, 8.694], [5.82, 3.424, 5.773], [1.726, 2.409, 10.135], [6.678, 9.416, 11.011], [2.792, 4.884, 12.267], [1.671, 5.999, 11.853], [6.456, 7.503, 5.415], [4.322, 1.472, 10.005], [9.756, 5.31, 9.848], [7.07, 8.876, 7.629], [1.629, 6.133, 10.23], [6.594, 5.998, 11.088], [6.509, 5.188, 9.691], [9.506, 4.829, 11.35], [5.25, 1.498, 11.391], [9.607, 9.894, 10.633], [3.097, 2.569, 7.805], [2.08, 8.963, 5.61], [1.762, 10.338, 6.44], [2.645, 7.499, 6.091], [8.332, 1.097, 7.09], [2.472, 10.2, 7.884], [7.482, 9.965, 5.269], [10.321, 6.966, 8.139], [2.606, 8.844, 10.137], [4.007, 6.961, 5.402], [0.564, 5.855, 9.051], [1.932, 10.072, 12.491], [2.395, 1.121, 5.685], [9.432, 10.01, 9.017], [3.819, 3.989, 9.979], [0.201, 0.15, 6.769], [9.241, 6.435, 7.018], [7.943, 5.784, 7.709], [0.114, 2.162, 10.249], [3.154, 8.936, 8.618], [0.151, 8.726, 11.028], [3.204, 2.563, 9.421], [5.884, 4.93, 5.117], [5.655, 4.192, 20.867], [5.657, 7.692, 20.86], [8.182, 0.698, 21.061], [8.891, 7.386, 18.896], [8.179, 7.696, 21.058], [4.398, 0.692, 22.444], [5.749, 1.039, 18.71], [9.648, 4.194, 22.456], [2.928, 7.689, 21.051], [1.951, 5.584, 19.29], [7.226, 6.182, 19.324], [0.408, 0.705, 20.862], [10.401, 10.464, 14.888], [9.302, 6.714, 15.317], [4.4, 4.19, 22.449], [9.763, 1.904, 15.238], [1.796, 0.324, 14.346], [5.688, 2.444, 22.824], [2.421, 4.168, 17.37], [0.404, 4.192, 20.873], [9.648, 7.695, 22.445], [9.057, 0.759, 18.749], [0.68, 4.082, 18.391], [3.249, 2.438, 22.878], [7.473, 7.635, 17.447], [0.106, 1.96, 18.471], [0.44, 9.446, 22.807], [2.257, 2.647, 19.327], [1.816, 9.442, 21.34], [0.406, 7.691, 20.862], [2.932, 0.695, 21.053], [3.249, 9.44, 22.865], [6.665, 9.559, 19.225], [1.905, 0.74, 18.524], [3.71, 4.293, 18.983], [4.681, 5.94, 18.387], [8.498, 5.95, 22.877], [9.652, 0.696, 22.447], [5.659, 0.702, 20.865], [1.812, 2.442, 21.352], [0.162, 5.48, 12.374], [5.688, 9.443, 22.811], [2.109, 0.179, 16.575], [7.064, 5.944, 21.349], [7.392, 2.977, 13.415], [8.18, 4.195, 21.07], [5.02, 2.928, 18.33], [3.25, 5.945, 22.875], [5.808, 7.65, 18.589], [7.067, 9.446, 21.348], [8.084, 1.366, 14.229], [3.797, 0.138, 14.602], [4.214, 10.219, 16.459], [2.028, 7.473, 12.363], [4.397, 7.689, 22.439], [1.812, 5.939, 21.352], [8.501, 9.445, 22.876], [10.332, 5.209, 14.885], [0.439, 5.947, 22.823], [7.064, 2.446, 21.354], [4.594, 8.383, 17.076], [3.89, 0.394, 18.404], [6.236, 3.688, 14.736], [1.716, 9.482, 19.252], [7.477, 2.086, 19.163], [5.957, 0.568, 16.785], [8.783, 1.101, 16.842], [10.205, 3.797, 16.466], [8.5, 2.444, 22.883], [5.688, 5.943, 22.816], [0.44, 2.442, 22.826], [2.929, 4.191, 21.067], [9.461, 9.298, 18.586], [1.952, 7.391, 17.381], [1.237, 2.188, 14.461], [4.3, 2.703, 12.227], [7.257, 4.241, 17.289], [8.089, 9.194, 15.31], [3.433, 3.739, 15.027], [9.986, 5.848, 18.328]]}, "structure_after_r2SCAN": {"cell_angstrom": [10.5, 10.5, 28.0], "elements": "Si Si O O O O O Si O O Si O O O Si O O O Si O O Si Si O O O O Si O O O O Si O Si O Si O Si O O O O O Si O Si Si Si O O Si Si O O O O O O Si O O O O O Si O Si Si O Si O O O O Hf O Hf Hf Hf O O O O O O Hf Hf Hf O O O Hf Hf Hf O O O O O Hf O O O O Hf Hf O O Hf O Hf O O O Hf Hf O O O Hf Hf O O Hf O Hf Hf O Hf O Hf O O O O O O O O O O O O O Ra O O Ra Ra Ra O", "tags": "00011101010000001100100100011011000111101101111110000000010110110001011022212212211211211212211211212222111122221212121212111122212211111111222211111111", "positions_angstrom": [[7.484, 8.54, 6.081], [7.099, 0.85, 6.07], [1.597, 6.34, 5.739], [5.581, 10.379, 11.768], [6.678, 2.257, 11.356], [8.257, 9.564, 11.453], [4.735, 9.194, 8.748], [1.754, 8.833, 11.484], [6.748, 2.186, 5.203], [10.299, 0.805, 11.044], [2.865, 2.581, 6.206], [6.34, 3.605, 7.314], [8.898, 7.745, 6.128], [1.711, 3.65, 5.769], [1.023, 4.974, 6.38], [5.766, 0.5, 6.969], [6.502, 7.705, 11.018], [5.337, 5.325, 11.827], [5.43, 6.338, 5.845], [4.28, 2.982, 5.566], [1.814, 5.628, 14.669], [6.027, 9.98, 8.22], [9.657, 0.68, 7.9], [9.83, 3.245, 11.154], [5.428, 6.012, 7.46], [2.886, 7.628, 7.696], [1.308, 4.886, 7.982], [4.163, 4.221, 11.476], [9.225, 3.823, 13.704], [9.919, 5.189, 6.189], [6.757, 10.334, 9.602], [7.993, 5.364, 11.764], [6.574, 5.019, 8.097], [10.076, 2.051, 8.694], [5.82, 3.424, 5.773], [1.746, 2.418, 10.122], [6.7, 9.435, 10.981], [2.83, 4.847, 12.168], [1.727, 5.997, 11.863], [6.456, 7.503, 5.415], [4.301, 1.426, 9.946], [9.762, 5.325, 9.864], [7.07, 8.876, 7.629], [1.647, 6.139, 10.225], [6.607, 6.024, 11.053], [6.524, 5.182, 9.676], [9.529, 4.827, 11.378], [5.272, 1.497, 11.3], [9.638, 9.889, 10.629], [3.097, 2.569, 7.805], [2.08, 8.963, 5.61], [1.762, 10.338, 6.44], [2.645, 7.499, 6.091], [8.332, 1.097, 7.09], [2.472, 10.2, 7.884], [7.482, 9.965, 5.269], [10.321, 6.966, 8.139], [2.613, 8.807, 10.111], [4.007, 6.961, 5.402], [0.568, 5.856, 9.068], [2.036, 10.087, 12.398], [2.395, 1.121, 5.685], [9.453, 10.0, 9.007], [3.876, 3.979, 9.898], [0.201, 0.15, 6.769], [9.241, 6.435, 7.018], [7.943, 5.784, 7.709], [0.138, 2.162, 10.237], [3.154, 8.936, 8.618], [0.175, 8.721, 11.033], [3.217, 2.555, 9.409], [5.884, 4.93, 5.117], [5.754, 4.072, 20.532], [5.757, 7.573, 20.526], [8.282, 0.579, 20.727], [8.933, 7.286, 18.507], [8.279, 7.577, 20.724], [4.498, 0.572, 22.11], [5.823, 0.966, 18.38], [9.748, 4.075, 22.122], [3.028, 7.569, 20.717], [2.037, 5.461, 18.975], [7.299, 6.108, 18.999], [0.507, 0.585, 20.528], [10.42, 10.573, 14.638], [9.719, 6.849, 15.3], [4.499, 4.07, 22.115], [9.763, 1.959, 14.983], [1.835, 0.424, 14.218], [5.788, 2.324, 22.49], [2.448, 4.062, 17.055], [0.504, 4.073, 20.539], [9.748, 7.576, 22.111], [9.095, 0.666, 18.4], [0.752, 3.976, 18.118], [3.348, 2.318, 22.544], [7.48, 7.47, 17.062], [0.182, 1.804, 18.111], [0.54, 9.327, 22.473], [2.319, 2.516, 18.996], [1.916, 9.323, 21.006], [0.506, 7.571, 20.528], [3.032, 0.576, 20.719], [3.349, 9.32, 22.531], [6.748, 9.43, 18.898], [1.942, 0.579, 18.194], [3.773, 4.189, 18.635], [4.75, 5.822, 18.035], [8.598, 5.831, 22.543], [9.751, 0.577, 22.113], [5.759, 0.583, 20.53], [1.912, 2.323, 21.018], [0.194, 5.535, 12.33], [5.788, 9.324, 22.477], [2.123, -0.152, 16.271], [7.164, 5.825, 21.015], [7.451, 3.058, 13.136], [8.28, 4.076, 20.736], [5.088, 2.842, 17.931], [3.35, 5.826, 22.541], [5.856, 7.542, 18.215], [7.167, 9.327, 21.014], [8.131, 1.445, 13.917], [3.862, 0.572, 14.452], [4.291, 10.154, 16.147], [2.096, 7.479, 12.346], [4.497, 7.57, 22.105], [1.912, 5.82, 21.018], [8.601, 9.326, 22.542], [10.461, 5.224, 14.715], [0.538, 5.827, 22.489], [7.164, 2.327, 21.02], [4.634, 8.287, 16.71], [3.936, 0.416, 17.995], [6.329, 3.746, 14.473], [1.859, 9.335, 18.929], [7.532, 2.0, 18.863], [6.086, 0.343, 16.526], [8.754, 1.144, 16.55], [10.214, 3.769, 16.224], [8.6, 2.325, 22.549], [5.788, 5.824, 22.482], [0.54, 2.322, 22.492], [3.028, 4.072, 20.733], [9.496, 9.222, 18.125], [1.988, 7.28, 17.011], [1.266, 2.269, 14.29], [4.362, 2.71, 12.133], [7.336, 4.217, 17.034], [8.244, 9.185, 15.15], [3.634, 3.644, 14.823], [10.027, 5.721, 18.108]]}, "run_times": ["melt and quench of 2 cells with the learned potential PET-MAD, 64 runs (152 atoms): 1,861 to 4,522 s each on 4 vCPUs (AMD EPYC, Intel Xeon).", "r²SCAN relaxation, 128 runs (152 atoms): 225 to 1,373 s each on 16 vCPUs (AMD EPYC, Intel Xeon).", "HSE06 single point, 4 runs (152 atoms): 377 to 443 s each on 16 vCPUs (AMD EPYC)."]}